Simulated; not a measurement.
{"formula": "Ag3F5", "space_group": "C2/m", "property": "band gap", "method": {"name": "HSE06, without phonons or spin–orbit coupling", "program": "dft", "known_error": "We have no test on such magnets, and in our tests on 44 magnetic insulators of 3d metals HSE06 missed the measured gap by 0.7 eV on average."}, "notes": ["Coordinates of k are in the reciprocal axes of the conventional cell.", "The remaining notes are on the crystal's structure and ground state.", "Without a U, r²SCAN can turn an insulating oxide or halide with moments into a metal.", "r²SCAN can give a metal moments that are too large, or that the real one lacks, and can choose the wrong order."], "caution": "The crystal's structure or ground state is in some doubt; see the notes after the results.", "structure": {"cell": {"a": 6.944, "b": 10.991, "c": 6.699, "beta": 111.17}, "sites": [["Ag", "2a", 0, 0, 0], ["Ag", "2d", 0, 0.5, 0.5], ["Ag", "4g", 0, 0.3266, 0], ["Ag", "4h", 0, 0.1618, 0.5], ["F", "4i", 0.1456, 0, 0.4042], ["F", "8j", 0.0766, 0.322, 0.3353], ["F", "8j", 0.1812, 0.134, 0.939]], "relaxed_in": "r²SCAN", "starting_structure": "a calculated one from the Alexandria database"}, "values": {"band_gap_eV": 0.18, "gap_type": "direct", "valence_top_at": "zone-boundary point k = (0.5, 0.5, −0.5)", "conduction_bottom_at": "zone-boundary point k = (0.5, 0.5, −0.5)", "least_direct_gap_eV": 0.18, "sizes_of_the_largest_moments_within_atomic_spheres_μB": {"Ag": 0.59, "F": 0.14}}, "ground_state": {"method": "r²SCAN", "program": "dft", "energy_above_hull_meV_per_atom": 17, "band_gap_eV": 0.0, "magnetic_order": "ferrimagnetic", "kind_of_order_is_decided_in_this_method": false}, "notes_on_the_results": {"notes": ["Both edges belong to the minority spin.", "The remaining notes are on the crystal's structure and ground state.", "The magnetic order is undecided, since the lowest states are too close to rank with confidence."]}, "run_times": {"this_property": ["HSE06 single point with band energies, 2 runs (16 atoms, 4×4×4 k-mesh, bands at 8 k-points, spin-polarised): 1.9 to 2.1 min each on 16 vCPUs (AMD EPYC).", "PBEsol+U single point, 2 runs (16 atoms, 18 k-points, spin-polarised): 10 to 12 s each on 4 vCPUs (AMD EPYC).", "PBEsol+U search for the lowest filling of the orbitals (16 atoms, 18 k-points, spin-polarised, light settings): 11 s on 4 vCPUs (AMD EPYC).", "HSE06 single point with band energies (16 atoms, 4×4×4 k-mesh, bands at 8 k-points, spin-polarised): 5.7 min on 16 vCPUs (AMD EPYC).", "Together these used 2.6 vCPU-hours."]}}